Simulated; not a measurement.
{"formula": "Na2Mg(CO3)2", "space_group": "R-3", "property": "the elastic constants, and the bulk, shear and Young's moduli", "method": {"name": "small strains, starting from the crystal as relaxed in SCAN", "program": "VASP 6.6.1", "run_in": "SCAN", "as_run": ["VASP strained the relaxed crystal, in SCAN."], "in_general": "The cell is strained slightly along each independent direction, its atoms are relaxed, and the elastic constants are read from the stresses, in the ground state's own method and magnetic order. The moduli are Hill's means for a dense polycrystal at 0 K. They say how a perfect crystal gives at first, and nothing of when it yields or breaks. Our DFT code, VASP or ABINIT gives the forces and stresses, and our own scripts fit the constants to them. Outside our DFT code they also relax the atoms, and they correct VASP's stress for its cutoff."}, "notes": ["VASP strained the relaxed crystal, in SCAN."], "caution": "Some of these results are doubtful; see the notes after them.", "values": {"bulk_modulus_in_GPa": null, "shear_modulus_in_GPa": null, "Young's_modulus_in_GPa": null}, "structure": {"cell": {"a": 4.9, "c": 16.151}, "sites": [["Na", "6c", 0, 0, 0.1962], ["Mg", "3a", 0, 0, 0], ["C", "6c", 0, 0, 0.4097], ["O", "18f", 0.0427, 0.4488, 0.2555]], "relaxed_in": "SCAN", "starting_structure": "a measured one from the Crystallography Open Database"}, "notes_on_the_results": {"notes": ["Stiffness: no reliable result. Two cells with opposite strains lie on average 0.11 meV per atom lower than they would if their stress were linear in the strain, so the stresses give no reliable elastic constants. That happens where the atoms are about to shift off their places, and any strain of that kind tips them.", "A linear fit to the stresses all the same gives, in GPa, C₁₁ = 192, C₁₂ = 51.1, C₁₃ = 38.0, C₃₃ = 112, C₄₄ = 26.8, C₁₄ = −14.8, C₁₅ = 6.9 (atoms relaxed under strains of about 1%, x along a and y in the plane of a and b). Hill's mean of those gives a bulk modulus of 80.4 GPa and a shear modulus of 42.6 GPa. These numbers may be far off, and don't count as results."]}, "run_times": {"this_calculation": ["The learned potential PET-OMat, finite-difference Hessian to precondition DFT's relaxation, 5 runs (11 atoms): 8 to 11 s each on 4 vCPUs (Intel Xeon), summing to 51 s.", "VASP, SCAN relaxation in a fixed cell for the elastic constants, 5 runs (11 atoms, 196 k-points): from 6.2 min (5 steps) to 16 min (8 steps) on 16 vCPUs, summing to 49 min.", "Together these used 13 vCPU-hours."]}}